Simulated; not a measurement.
{"material": "Sr(111) on Ta-ended Ta₂N(0001) (ε-Fe₂N structure)", "family": "metal films on conducting carbides and nitrides", "design": {"metal": "Sr(111)", "substrate": "Ta2N(0001):Ta"}, "interface": "Sr(111) on Ta-ended Ta₂N(0001) (ε-Fe₂N structure)", "metal_structure": "fcc", "model": "A clean film on a clean face, at 0 K. It is strained to a common cell with at least six of its atoms to a layer, and never to a smaller one or a multiple of that, even where the two lattices match, so it usually meets the face at many different sites. The work of adhesion is the work to part them, or twice the metal's surface energy if that is less. The contact angle follows from it by the Young–Dupré equation.", "method": "r²SCAN+rVV10 with PAW at 450 eV, in the DFT code. The learned potential PET-MAD searched for the face's reconstruction and the film's placing, and DFT relaxed the lowest that it found, with the ceramic's lower half held and the film's outer layers rigid. There is no dipole correction. Each material's crystal and surface energy, and an insulator's band edges, were calculated once beforehand, and aren't among this design's timed runs.", "check_against_measurements": {"summary": "The work of adhesion was compared with published wetting, mostly read at second hand (Samsonov 1980, Xiao 1996, Nicholas 1998, Frage 2002, and others). Nearly all is of liquid drops, whose works were divided by 0.78, the median ratio of the liquids' measured tensions to the calculated surface energies. Only six pairs on these crystals were scored, too few for a verdict. Changes between Ag, Cu, Co and Ni on TiN were 0.89 J/m² off, against 1.68 for predicting none. The one change of substrate was 2.7 J/m² off, against a single doubtful angle for Co on ZrN, so the least change is supported only for a change of metal. On TiN and TiC, Ag, Cu, Co and Sn came out 0.5 to 1.2 J/m² too high. Pairs that reacted in the laboratory or were disputed were left out, though some are allowed here, such as Co on TiC. The angle was not scored, and the height is unchecked. Those six are all on the rock salt structure. Two that were found later, Cu on Mo₂C and Ag on Ti₂SnC, were missed by 0.1 and 0.2 J/m². The second was calculated to wet fully, so its value is just twice silver's surface energy. The other structures are unchecked, as are films of Sb, Bi and compounds.", "properties": {"work of adhesion": {"bar": "missed, with an error in a change of 1.30 J/m² where at most 0.45 was allowed, on 4 independent changes where 8 were needed", "least_change_taken_as_resolved": "1.5 J/m²"}}}, "warnings": ["This face's ending names its highest atoms, or an ionic crystal's highest cation, which needn't make up its whole outer plane.", "To fit the cell, the film is strained by over 7% in one direction, far more than a thick film would hold. The work to part is that strained film's, while the metal's surface energy, which sets the contact angle and caps the work of adhesion, is the unstrained one."], "work_of_adhesion_J_per_m2": 0.86, "work_to_part_J_per_m2": 2.18, "work_to_part_before_sides_relax_J_per_m2": 2.24, "work_to_part_by_PET_MAD_J_per_m2": 1.83, "given_back_as_sides_relax_J_per_m2": {"film": 0.02, "ceramic": 0.04}, "contact_angle_degrees": 0, "metal_surface_energy_J_per_m2": 0.43, "ceramic_surface_energy_mean_of_both_faces_J_per_m2": 3.24, "first_layer_above_highest_ceramic_atom_angstrom": 2.86, "first_layer_to_nearest_ceramic_atom": {"Sr–Ta": {"least_angstrom": 3.09, "mean_angstrom": 3.28, "film_atoms": 9, "film_atoms_near_the_least": 9, "near_means_within_angstrom": 0.35}, "Sr–N": {"least_angstrom": 4.06, "mean_angstrom": 4.54, "film_atoms": 9, "film_atoms_near_the_least": 4, "near_means_within_angstrom": 0.35}}, "in_the_top_angstrom_of_a_cell_of_the_bare_face": "3 Ta", "area_angstrom2": 144.8, "film_principal_strains": [0.087, -0.0709], "angle_as_laid_between_film_shortest_in_plane_bond_and_face_shortest_repeat_degrees": 13.9, "k_mesh": [3, 2, 1], "crystals": ["Ta₂N is indexed in P-31m, with a = 5.279 Å, c = 4.921 Å, as DFT relaxed it. It started from the Materials Project's entry mp-1079438, which PET-MAD relaxed first."], "structure_relaxed_by_PET_MAD": {"cell_angstrom": [[-5.279, 9.143, 0.0], [-10.558, -9.143, 0.0], [0.0, 0.0, 32.712]], "elements": ["Ta", "Ta", "Ta", "Ta", "Ta", "Ta", "Ta", "Ta", "Ta", "Ta", "Ta", "Ta", "Ta", "Ta", "Ta", "Ta", "Ta", "Ta", "N", "N", "N", "N", "N", "N", "Ta", "Ta", "Ta", "Ta", "Ta", "Ta", "Ta", "Ta", "Ta", "Ta", "Ta", "Ta", "Ta", "Ta", "Ta", "Ta", "Ta", "Ta", "N", "N", "N", "N", "N", "N", "N", "N", "N", "N", "N", "N", "Ta", "Ta", "Ta", "Ta", "Ta", "Ta", "Ta", "Ta", "Ta", "Ta", "Ta", "Ta", "Ta", "Ta", "Ta", "Ta", "Ta", "Ta", "N", "N", "N", "N", "N", "N", "Ta", "Ta", "Ta", "Ta", "Ta", "Ta", "Ta", "Ta", "Ta", "Ta", "Ta", "Ta", "Ta", "Ta", "Ta", "Ta", "Ta", "Ta", "N", "N", "N", "N", "N", "N", "N", "N", "N", "N", "N", "N", "Sr", "Sr", "Sr", "Sr", "Sr", "Sr", "Sr", "Sr", "Sr", "Sr", "Sr", "Sr", "Sr", "Sr", "Sr", "Sr", "Sr", "Sr", "Sr", "Sr", "Sr", "Sr", "Sr", "Sr", "Sr", "Sr", "Sr", "Sr", "Sr", "Sr", "Sr", "Sr", "Sr", "Sr", "Sr", "Sr"], "positions_angstrom": [[-8.754, -3.068, 13.773], [-6.302, 1.603, 13.627], [-11.496, 1.487, 13.896], [-3.48, -2.938, 13.785], [-11.461, -7.54, 13.813], [-14.077, -3.016, 13.81], [-6.315, -1.519, 13.758], [-3.492, 2.953, 13.788], [-8.795, 3.092, 13.815], [-6.167, 7.592, 13.838], [-8.786, -6.23, 13.61], [-11.475, -1.57, 13.866], [-8.809, 0.049, 13.894], [-6.013, 4.554, 13.704], [-6.071, -4.67, 13.777], [-3.558, -0.025, 13.801], [-11.324, -4.525, 13.783], [-14.08, 0.009, 13.739], [-5.302, 0.001, 12.571], [-13.169, -4.575, 12.606], [-7.902, 4.608, 12.592], [-15.881, -0.003, 12.581], [-7.888, -4.585, 12.557], [-10.562, -0.009, 12.621], [-9.675, -1.514, 11.424], [-7.053, 3.087, 11.334], [-7.029, -6.076, 11.311], [-4.416, -1.501, 11.357], [-1.756, 3.067, 11.363], [-4.424, 7.624, 11.362], [-7.04, -3.068, 11.347], [-4.406, 1.52, 11.347], [-9.67, 1.524, 11.428], [-7.052, 6.1, 11.346], [-9.709, -7.648, 11.339], [-12.32, -3.054, 11.361], [-7.025, -0.006, 11.31], [-4.364, 4.576, 11.365], [-9.653, 4.581, 11.358], [-1.778, -0.002, 11.388], [-9.654, -4.565, 11.326], [-12.307, 0.014, 11.408], [-7.936, -1.531, 10.109], [-5.274, 3.058, 10.104], [-10.532, 3.04, 10.113], [-2.648, -1.515, 10.106], [-10.561, -6.093, 10.101], [-13.199, -1.513, 10.125], [-10.554, -3.029, 10.117], [-7.934, 1.535, 10.11], [-13.2, 1.513, 10.11], [-5.274, -3.044, 10.103], [-2.638, 1.53, 10.114], [-5.275, 6.092, 10.108], [-8.798, -3.048, 8.859], [-6.158, 1.523, 8.859], [-11.437, 1.523, 8.859], [-8.798, 6.095, 8.859], [-0.88, 1.523, 8.859], [-3.519, 6.095, 8.859], [-6.158, -1.523, 8.859], [-3.519, 3.049, 8.859], [-8.798, 3.049, 8.859], [-6.158, 7.62, 8.859], [-8.798, -6.095, 8.859], [-11.437, -1.523, 8.859], [-8.799, 0.0, 8.859], [-6.16, 4.572, 8.859], [-6.16, -4.572, 8.859], [-3.52, 0.0, 8.859], [-11.438, -4.572, 8.859], [-14.078, 0.0, 8.859], [-5.279, -0.0, 7.675], [-2.639, 4.571, 7.675], [-7.918, 4.571, 7.675], [-5.279, 9.143, 7.675], [-7.918, -4.572, 7.675], [-10.558, -0.0, 7.675], [-9.654, -1.565, 6.427], [-7.015, 3.007, 6.427], [-12.294, 3.007, 6.427], [-4.375, -1.565, 6.427], [-1.736, 3.007, 6.427], [-4.375, 7.578, 6.427], [-7.015, -3.008, 6.427], [-4.376, 1.564, 6.427], [-9.655, 1.564, 6.427], [-7.015, 6.136, 6.427], [-9.655, -7.579, 6.427], [-12.294, -3.008, 6.427], [-7.084, -0.0, 6.427], [-4.445, 4.572, 6.427], [-9.724, 4.572, 6.427], [-1.805, -0.0, 6.427], [-9.724, -4.572, 6.427], [-12.363, -0.0, 6.427], [-7.918, -1.524, 5.5], [-5.278, 3.048, 5.5], [-10.557, 3.048, 5.5], [-2.639, -1.524, 5.5], [-10.557, -6.096, 5.5], [-13.197, -1.524, 5.5], [-10.558, -3.048, 5.5], [-7.918, 1.524, 5.5], [-13.197, 1.524, 5.5], [-5.279, -3.048, 5.5], [-2.639, 1.524, 5.5], [-5.279, 6.095, 5.5], [-17.158, -3.831, 16.699], [-21.216, -2.849, 16.697], [-13.581, -0.757, 16.763], [-17.662, 0.218, 16.736], [-16.494, -7.897, 16.61], [-10.017, 2.216, 16.821], [-14.142, 3.287, 16.614], [-13.012, -4.759, 16.676], [-9.506, -1.794, 16.753], [-14.752, -6.381, 20.232], [-18.844, -5.351, 20.293], [-11.24, -3.338, 20.258], [-15.345, -2.311, 20.27], [-19.439, -1.309, 20.253], [-7.669, -0.274, 20.254], [-11.794, 0.713, 20.309], [-15.884, 1.764, 20.251], [-12.414, 4.779, 20.24], [-12.647, -8.61, 23.71], [-16.753, -7.594, 23.71], [-9.128, -5.562, 23.71], [-13.234, -4.546, 23.71], [-17.34, -3.53, 23.71], [-5.609, -2.515, 23.71], [-9.714, -1.499, 23.71], [-13.82, -0.483, 23.71], [-10.301, 2.565, 23.71], [-15.775, -5.224, 27.212], [-19.881, -4.208, 27.212], [-12.256, -2.176, 27.212], [-16.362, -1.16, 27.212], [-15.189, -9.287, 27.212], [-8.737, 0.872, 27.212], [-12.843, 1.888, 27.212], [-11.67, -6.24, 27.212], [-8.15, -3.192, 27.212]]}, "structure_relaxed_by_DFT": {"cell_angstrom": [[-5.279, 9.143, 0.0], [-10.558, -9.143, 0.0], [0.0, 0.0, 32.712]], "elements": ["Ta", "Ta", "Ta", "Ta", "Ta", "Ta", "Ta", "Ta", "Ta", "Ta", "Ta", "Ta", "Ta", "Ta", "Ta", "Ta", "Ta", "Ta", "N", "N", "N", "N", "N", "N", "Ta", "Ta", "Ta", "Ta", "Ta", "Ta", "Ta", "Ta", "Ta", "Ta", "Ta", "Ta", "Ta", "Ta", "Ta", "Ta", "Ta", "Ta", "N", "N", "N", "N", "N", "N", "N", "N", "N", "N", "N", "N", "Ta", "Ta", "Ta", "Ta", "Ta", "Ta", "Ta", "Ta", "Ta", "Ta", "Ta", "Ta", "Ta", "Ta", "Ta", "Ta", "Ta", "Ta", "N", "N", "N", "N", "N", "N", "Ta", "Ta", "Ta", "Ta", "Ta", "Ta", "Ta", "Ta", "Ta", "Ta", "Ta", "Ta", "Ta", "Ta", "Ta", "Ta", "Ta", "Ta", "N", "N", "N", "N", "N", "N", "N", "N", "N", "N", "N", "N", "Sr", "Sr", "Sr", "Sr", "Sr", "Sr", "Sr", "Sr", "Sr", "Sr", "Sr", "Sr", "Sr", "Sr", "Sr", "Sr", "Sr", "Sr", "Sr", "Sr", "Sr", "Sr", "Sr", "Sr", "Sr", "Sr", "Sr", "Sr", "Sr", "Sr", "Sr", "Sr", "Sr", "Sr", "Sr", "Sr"], "positions_angstrom": [[-8.79, -3.028, 13.741], [-6.344, 1.61, 13.628], [-11.504, 1.508, 13.84], [-3.495, -2.912, 13.739], [-11.529, -7.538, 13.751], [-14.095, -2.972, 13.771], [-6.312, -1.563, 13.714], [-3.526, 2.932, 13.741], [-8.85, 3.045, 13.739], [-6.205, 7.562, 13.791], [-8.794, -6.266, 13.614], [-11.454, -1.619, 13.826], [-8.786, 0.015, 13.869], [-6.003, 4.578, 13.663], [-6.056, -4.648, 13.757], [-3.511, -0.013, 13.78], [-11.298, -4.524, 13.746], [-14.048, -0.014, 13.7], [-5.31, 0.009, 12.587], [-13.177, -4.573, 12.606], [-7.908, 4.602, 12.591], [-15.877, -0.002, 12.591], [-7.897, -4.598, 12.577], [-10.56, -0.012, 12.636], [-9.676, -1.521, 11.41], [-7.049, 3.08, 11.332], [-7.028, -6.095, 11.339], [-4.414, -1.508, 11.364], [-1.756, 3.064, 11.361], [-4.418, 7.616, 11.361], [-7.035, -3.068, 11.354], [-4.406, 1.529, 11.368], [-9.664, 1.525, 11.426], [-7.047, 6.097, 11.346], [-9.704, -7.643, 11.341], [-12.318, -3.051, 11.365], [-7.036, -0.003, 11.332], [-4.373, 4.575, 11.358], [-9.665, 4.584, 11.354], [-1.775, -0.0, 11.376], [-9.662, -4.576, 11.344], [-12.314, 0.003, 11.402], [-7.932, -1.533, 10.12], [-5.273, 3.052, 10.111], [-10.54, 3.036, 10.121], [-2.649, -1.516, 10.114], [-10.558, -6.095, 10.106], [-13.198, -1.517, 10.126], [-10.553, -3.037, 10.124], [-7.934, 1.528, 10.116], [-13.196, 1.511, 10.12], [-5.277, -3.043, 10.106], [-2.643, 1.526, 10.121], [-5.275, 6.093, 10.109], [-8.798, -3.048, 8.859], [-6.158, 1.523, 8.859], [-11.437, 1.523, 8.859], [-8.798, 6.095, 8.859], [-0.88, 1.523, 8.859], [-3.519, 6.095, 8.859], [-6.158, -1.523, 8.859], [-3.519, 3.049, 8.859], [-8.798, 3.049, 8.859], [-6.158, 7.62, 8.859], [-8.798, -6.095, 8.859], [-11.437, -1.523, 8.859], [-8.799, 0.0, 8.859], [-6.16, 4.572, 8.859], [-6.16, -4.572, 8.859], [-3.52, 0.0, 8.859], [-11.438, -4.572, 8.859], [-14.078, 0.0, 8.859], [-5.279, -0.0, 7.675], [-2.639, 4.571, 7.675], [-7.918, 4.571, 7.675], [-5.279, 9.143, 7.675], [-7.918, -4.572, 7.675], [-10.558, -0.0, 7.675], [-9.654, -1.565, 6.427], [-7.015, 3.007, 6.427], [-12.294, 3.007, 6.427], [-4.375, -1.565, 6.427], [-1.736, 3.007, 6.427], [-4.375, 7.578, 6.427], [-7.015, -3.008, 6.427], [-4.376, 1.564, 6.427], [-9.655, 1.564, 6.427], [-7.015, 6.136, 6.427], [-9.655, -7.579, 6.427], [-12.294, -3.008, 6.427], [-7.084, -0.0, 6.427], [-4.445, 4.572, 6.427], [-9.724, 4.572, 6.427], [-1.805, -0.0, 6.427], [-9.724, -4.572, 6.427], [-12.363, -0.0, 6.427], [-7.918, -1.524, 5.5], [-5.278, 3.048, 5.5], [-10.557, 3.048, 5.5], [-2.639, -1.524, 5.5], [-10.557, -6.096, 5.5], [-13.197, -1.524, 5.5], [-10.558, -3.048, 5.5], [-7.918, 1.524, 5.5], [-13.197, 1.524, 5.5], [-5.279, -3.048, 5.5], [-2.639, 1.524, 5.5], [-5.279, 6.095, 5.5], [-17.216, -3.892, 16.695], [-21.226, -2.841, 16.71], [-13.483, -0.735, 16.766], [-17.544, 0.224, 16.762], [-16.392, -7.974, 16.668], [-9.977, 2.231, 16.811], [-14.133, 3.332, 16.674], [-13.038, -4.794, 16.661], [-9.465, -1.805, 16.802], [-14.729, -6.384, 20.298], [-18.835, -5.345, 20.359], [-11.237, -3.332, 20.316], [-15.341, -2.315, 20.283], [-19.437, -1.296, 20.291], [-7.682, -0.26, 20.312], [-11.796, 0.733, 20.351], [-15.878, 1.769, 20.322], [-12.395, 4.797, 20.311], [-12.649, -8.611, 23.794], [-16.755, -7.595, 23.794], [-9.13, -5.563, 23.794], [-13.235, -4.547, 23.794], [-17.341, -3.531, 23.794], [-5.61, -2.515, 23.794], [-9.716, -1.5, 23.794], [-13.822, -0.484, 23.794], [-10.303, 2.564, 23.794], [-15.777, -5.224, 27.296], [-19.883, -4.209, 27.296], [-12.258, -2.177, 27.296], [-16.364, -1.161, 27.296], [-15.19, -9.288, 27.296], [-8.738, 0.871, 27.296], [-12.844, 1.887, 27.296], [-11.671, -6.24, 27.296], [-8.152, -3.193, 27.296]]}, "work_of_adhesion_is_capped": "The calculated work to part is larger than the metal's own work of cohesion, so the work of adhesion is the latter. The work to part is the interface's, and a margin of under about 0.1 J/m² doesn't settle which would break first.", "run_times": ["search of a film's placings with PET-MAD (144 atoms): 136 s on 16 vCPUs (Intel Xeon).", "r²SCAN+rVV10 relaxation of a slab, 5 runs (36 to 144 atoms): 90 to 767 s each on 16 vCPUs (AMD EPYC, Intel Xeon)."]}